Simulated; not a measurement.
{"formula": "Hf2Co3Ni", "space_group": "R-3m", "property": "electric field gradients and quadrupole couplings", "method": {"name": "r²SCAN", "program": "our DFT code", "known_error": "In our tests on 74 crystals, none a known magnet or with a U, 83 quadrupole couplings lay typically 10% from the measured ones, but small ones can be far off, and in four salts with nearly degenerate d orbitals Fe's Mössbauer splittings were mostly 1.6 to 3 times too large."}, "notes": ["The gradients are for atoms at rest. Vzz is the tensor's principal value of largest size. A coupling is the size of eQVzz/h, for the isotope's tabulated quadrupole moment Q (Stone, IAEA, INDC(NDS)-0833, 2021).", "Spin–orbit coupling is left out, which can move the gradients at and beside Hf. In our tests it moved some heavy elements' by next to nothing, and Bi's in Bi₂Se₃ by over half.", "The gradient at Ni is less sure than the known error says. In our repeats of gradients over 0.3 × 10²¹ V/m² that passed our other checks, our DFT code's and VASP's sizes differed by over a quarter at 17 of 48 sites of Ni and 12 of 44 of Ir, against 4% of all others.", "The gradients are those of the magnetic state, whose order, uneven filling of the orbitals or slight distortion can give a site a gradient or an asymmetry that the structure's symmetry forbids. Where it makes a site's atoms differ, the largest is given. An NQR line leaves out the hyperfine field of that order, which would split it.", "The remaining notes are on the crystal's structure and ground state.", "r²SCAN puts the magnetic metals Cr, Fe and Co too low in energy beside many of their compounds, so one that has been made can seem unstable, most of all where that element is among its competing phases.", "r²SCAN can give a metal moments that are too large, or that the real one lacks, and can choose the wrong order."], "caution": "Some of these results are doubtful; see the notes after them.", "values": {"sites": {"Hf": {"Vzz_1e21_V_per_m2": -2.85, "asymmetry": 0.0, "isotope": "177Hf", "quadrupole_coupling_size_MHz": 233, "highest_NQR_line_MHz": 49.9}, "Co": {"Vzz_1e21_V_per_m2": 2.44, "asymmetry": 0.43, "Vzz_axis": "at 64° to its shortest bond (to Co)", "isotope": "59Co", "quadrupole_coupling_size_MHz": 24.8, "highest_NQR_line_MHz": 5.2}, "Ni": {"Vzz_1e21_V_per_m2": -3.89, "asymmetry": 0.0, "isotope": "61Ni", "quadrupole_coupling_size_MHz": 15.2, "highest_NQR_line_MHz": 7.62}}}, "structure": {"cell": {"a": 4.797, "c": 12.336}, "sites": [["Hf", "6c", 0, 0, 0.3799], ["Co", "9d", 0.5, 0, 0.5], ["Ni", "3a", 0, 0, 0]], "relaxed_in": "r²SCAN", "starting_structure": "a calculated one from the Alexandria database"}, "ground_state": {"method": "r²SCAN", "program": "our DFT code", "energy_above_hull_meV_per_atom": 39, "magnetic_order": "ferromagnetic"}, "notes_on_the_results": {"notes": ["By Löwdin's projections, Co's d orbitals hold 7.76 electrons, and dxy + dx²−y² − (dxz + dyz)/2 − dz² is +0.02, with z along the axis of Vzz. These counts move charge from anions to cations, so they compare only between sites with like neighbours, and to about 0.03 electron. A positive imbalance makes Vzz more positive, but uneven p orbitals, which aren't counted, often outweigh it.", "At Hf and Ni, a coarser mesh of k-points may change the gradient by up to a quarter, or by 0.04 × 10²¹ V/m² where it is small."]}, "run_times": {"this_property": ["Our DFT code, r²SCAN single point with electric field gradients, 2 runs (6 atoms, spin-polarised): 38 s (13×13×13 k-mesh) and 67 s (17×17×17 k-mesh) on 16 vCPUs (AMD EPYC).", "Our DFT code, r²SCAN single point (6 atoms, 1,296 k-points, spin-polarised): 86 s on 4 vCPUs (AMD EPYC).", "Together these used 34 vCPU-minutes."]}}